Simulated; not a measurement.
{"formula": "Rh5Sn", "space_group": "Cmmm", "property": "orbital make-up of the electronic states", "method": {"name": "r²SCAN, with Löwdin's projections of the states", "program": "our DFT code", "known_error": "In our tests on 61 crystals, our DFT code and VASP agreed within 0.05 eV on a centre and 1 point on a share nine times in ten, but another choice of orbitals often changes a share by 10 to 60% of itself, and typically moves a centre by 0.1 eV, or by 0.3 for an early metal's d and 0.7 for a metal's p."}, "notes": ["Our DFT code projects the states on free atoms' orbitals, made orthogonal by Löwdin's method, and our own script averages over energy, so counts and shares are approximate.", "A shell's centre is the mean energy of the middle 80% of its filled states, over all its element's atoms, and its marks are the means around their 10% and 90% points. Its count includes its share of the bonds, so a formally empty shell has one too.", "Energies are from the Fermi level, and states are counted down to −12 eV, or −17 for Sn 5s and Sn 5p. A shell may have gaps between its marks, so its centre is a mean and needn't be a level. Weight in a distant band can pull a mark far out, and the centre too.", "Densities of states are of both spins, and are converged to about 5%, except beside narrow peaks and in dips. Those at the Fermi level are averaged over about 0.1 eV, so beside a steep edge they take in its tail.", "The rest of the states lies in shells that aren't named, such as most elements' outer s, or in no orbital, as between the atoms. Most metals' empty p shells aren't projected on, so their neighbours' counts and shares take in part of that weight.", "These states are calculated without spin–orbit coupling, which would split Sn 5p."], "values": {"filled_shells": {"Rh 4d": {"electrons_per_atom": 8.2, "centre_eV": -2.77, "lower_mark_eV": -5.1, "upper_mark_eV": -0.6}, "Sn 5s": {"electrons_per_atom": 1.3, "centre_eV": -8.67, "lower_mark_eV": -9.9, "upper_mark_eV": -3.3}, "Sn 5p": {"electrons_per_atom": 2.6, "centre_eV": -4.44, "lower_mark_eV": -6.2, "upper_mark_eV": -1.6}}, "states_at_the_fermi_level_per_eV_per_atom": 1.13, "mean_states_per_eV_per_atom_in_ranges_from_the_fermi_level": {"−1.5 to 0 eV": 1.34, "−0.3 to 0 eV": 1.26, "0 to 0.3 eV": 1.07, "0 to 1.5 eV": 0.75}, "shares_at_the_fermi_level_percent": {"Rh 4d": 93, "Sn 5p": 2, "Sn 5s": 1, "the rest": 4}, "states_at_the_fermi_level_per_eV_per_atom_of_its_element": {"Rh 4d": 1.27, "Sn 5s": 0.044, "Sn 5p": 0.13}}, "structure": {"cell": {"a": 3.874, "b": 11.639, "c": 3.894}, "sites": [["Rh", "2a", 0, 0, 0], ["Rh", "4i", 0, 0.328, 0], ["Rh", "4j", 0, 0.1698, 0.5], ["Sn", "2c", 0.5, 0, 0.5]], "relaxed_in": "r²SCAN", "starting_structure": "a calculated one from the Alexandria database"}, "ground_state": {"method": "r²SCAN", "program": "our DFT code", "energy_above_hull_meV_per_atom": 36, "magnetic_order": "none"}, "notes_on_the_results": {"notes": ["Within 1.5 eV of the Fermi level the density of states, per eV and atom and averaged over about 0.1 eV, is highest (1.70) at −0.90 eV. Within 1.5 eV of the Fermi level it is lowest (0.34) at the upper end of that range."]}, "run_times": {"this_property": ["Our DFT code, r²SCAN single point with density of states (6 atoms, 900 k-points, 5,508-point k-mesh for the density of states): 24 s on 16 vCPUs (AMD EPYC)."]}}